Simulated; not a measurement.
{"formula": "CsUZrTe5", "space_group": "Pmma", "property": "electric field gradients and quadrupole couplings", "method": {"name": "r²SCAN+rVV10", "program": "dft", "known_error": "In our tests on 74 crystals, none a known magnet or with a U, 83 quadrupole couplings lay typically 10% from the measured ones, but small ones can be far off, and in four salts with nearly degenerate d orbitals Fe's Mössbauer splittings were mostly 1.6 to 3 times too large."}, "notes": ["The gradients are for atoms at rest. Vzz is the tensor's principal value of largest size. A coupling is the size of eQVzz/h, for the isotope's tabulated quadrupole moment Q (Stone, IAEA, INDC(NDS)-0833, 2021). A site's number counts its element's sites in the structure's order.", "Spin–orbit coupling is left out, which can move the gradients at and beside U and Te. In our tests it moved some heavy elements' by next to nothing, and Bi's in Bi₂Se₃ by over half.", "The gradients are those of the magnetic state, whose order, uneven filling of the orbitals or slight distortion can give a site a gradient or an asymmetry that the structure's symmetry forbids. Where it makes a site's atoms differ, the largest is given. An NQR line leaves out the hyperfine field of that order, which would split it.", "The remaining notes are on the crystal's structure and ground state.", "A partly filled 5f shell has several states in r²SCAN, and a calculation can end in one that is up to 0.1 eV per atom above the lowest, with another gap and another ranking of the magnetic orders. In our tests, r²SCAN's volumes for metals with moments on uranium ran from 4% too small to 7% too large.", "DFT can miss strong correlation in the 5f bands of uranium, so the real states at the Fermi level may be quite different.", "r²SCAN+rVV10 can give a metal moments that are too large, or that the real one lacks, and can choose the wrong order."], "caution": "Some of these results are doubtful; see the notes after them.", "structure": {"cell": {"a": 6.299, "b": 8.374, "c": 10.61}, "sites": [["Cs", "2e", 0.25, 0, 0.2127], ["U", "2f", 0.25, 0.5, 0.6621], ["Zr", "2b", 0, 0.5, 0], ["Te", "2f", 0.25, 0.5, 0.2284], ["Te", "4h", 0, 0.2468, 0.5], ["Te", "4k", 0.25, 0.2492, 0.8804]], "relaxed_in": "r²SCAN+rVV10", "starting_structure": "a measured one from the Crystallography Open Database"}, "values": {"sites": {"Cs": {"Vzz_1e21_V_per_m2": 0.66, "asymmetry": 0.56, "Vzz_axis": "along a", "isotope": "133Cs", "quadrupole_coupling_size_MHz": 0.054, "highest_NQR_line_MHz": 0.011}, "U": {"Vzz_1e21_V_per_m2": null}, "Zr": {"Vzz_1e21_V_per_m2": -5.93, "asymmetry": 0.15, "isotope": "91Zr", "quadrupole_coupling_size_MHz": 25.2, "highest_NQR_line_MHz": 7.53}, "Te1": {"Vzz_1e21_V_per_m2": -15.9, "asymmetry": 0.79}, "Te2": {"Vzz_1e21_V_per_m2": 59.6, "asymmetry": 0.16}, "Te3": {"Vzz_1e21_V_per_m2": 4.01, "asymmetry": 0.57}}}, "ground_state": {"method": "r²SCAN+rVV10", "program": "dft", "energy_above_hull_meV_per_atom": 0, "magnetic_order": "antiferromagnetic", "kind_of_order_is_decided_in_this_method": false}, "notes_on_the_results": {"notes": ["In 10²¹ V/m², Vzz comes out as −15.4 (asymmetry 0.91) at U. That isn't given as a value, since the f shell may be partly filled, and this calculation can't be relied on for which of its orbitals are filled.", "At Zr, Te1, Te2 and Te3, a coarser mesh of k-points may change the gradient by up to a quarter, or by 0.04 × 10²¹ V/m² where it is small.", "Where the asymmetry is near 1, Vzz's sign and axis say little.", "The remaining notes are on the crystal's structure and ground state.", "The ground state's moments on uranium are the spins alone, without the orbital moments that spin–orbit coupling brings. The real moments on uranium, and their order, may be quite different, and in many such metals they vanish.", "The magnetic order is undecided, since the lowest states are too close to rank with confidence."]}, "run_times": {"this_property": ["r²SCAN+rVV10 single point with electric field gradients, 2 runs (32 atoms, spin-polarised): 1.9 min (48 k-points) and 3.1 min (120 k-points) on 16 vCPUs (AMD EPYC)."]}}